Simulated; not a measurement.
{"fragment": "Cu(hfac)2", "formula": "CuC10H2O4F12", "covered_by": "hfac*, 1 in the cell, or 0.5 a nm²", "abbreviations": {"hfac": "hexafluoroacetylacetonate, C5HO2F6"}, "face": "θ-CuAl₂(001)", "about": "Part of a network of reactions for the thermal atomic layer deposition of CuAl2 on itself. The slab was cut from the crystal at rev-vdW-DF2's lattice (a = 6.044, c = 4.870 Å), and is 7.1 Å thick, with its lowest 55% of atoms held and Al outermost. In rev-vdW-DF2 it had the lowest surface energy of 29 endings of 9 low-index faces that aren't polar, each in its smallest cell, at chemical potentials midway between those of the film's equilibria with its two neighbouring solids. In rev-vdW-DF2's tests of this slab with Cl, CO and an adatom, a finer k-mesh than the energies' moved an energy of adsorption by up to 0.07 eV (5.8%), a wider cell (where the site was the same) by 0.02 eV (1.8%), and more held layers by 0.10 eV (8.0%), where the percentages are of those energies' mean size. The film is taken to be this form of the crystal, though it may grow in another, or be amorphous.", "method": "Plane-wave PAW DFT in our DFT code. rev-vdW-DF2 made the structures and vibrations, from starts that learned potentials proposed, and r²SCAN+rVV10, optB88-vdW and RPBE are single points on those structures. optB88-vdW is close kin to rev-vdW-DF2, so their agreement shows little. RPBE has no dispersion, so it binds large fragments too weakly, to the slab and to each other. A star marks what is adsorbed. Energies are electronic, with no zero-point energy unless they say so. PET-MAD ran with D3 dispersion. The slab is Al80Cu30, with its lowest 60 atoms held, in a cell of 1.83 nm² by 25 Å, with a dipole correction. Its k-mesh is 2×2 shifted for structures and 3×3 for energies, which are extrapolated from a Gaussian smearing of 0.2 eV. Each energy had a search for lower electronic states. rev-vdW-DF2's also tested for a magnet, and the other methods have spin only where it found one. In a bond or a structure the slab's atoms are marked (s) and the layer's (l), and z is from the slab's highest atom under the layer alone. Atoms count as bonded within 1.22 times the sum of their covalent radii plus 0.1 Å, and hollows of different stacking aren't told apart. Wavenumbers are with the slab held still, so by the reduced mass the stretch of a bond to one of its atoms is too low, by up to about half where that atom is much the lighter. The layer is held still too, so the stretch of a heavy atom's bond to one of its light atoms can be several times too low. The layer's copies are spectators, and whatever the equation names is added to them. Every structure has that same count, which stay whole on the slab but are arranged anew, and its energy is taken against the layer alone, as its own search arranged it, which needn't be the lowest way. What is added can squeeze the spectators into the rest of a small cell, which can cost more than on a wide face at this coverage. Only a metal atom that is added, bare or in a complex, may bond to spectators, and not if one of its ligands is their like. Any other bond to one counts as another species, and so as another step. Whether such a layer would form, or last at a process's temperature, isn't tested here.", "the_layer_alone_in_rev-vdW-DF2": {"copies_by_their_bonds": {"C to 1 Al (×2); C to 2 Al; O to 2 Al (×2)": 1}, "it_rebuilds_the_face": "It moves atoms of the slab by up to about 0.9 Å."}, "known_errors": ["Against 9 binding energies of H, O and small molecules on Ru, Rh and Ir, derived from measurements, the mean absolute error was 0.33 eV (29% of the mean size) in rev-vdW-DF2, 0.49 (43%) in r²SCAN+rVV10, 0.33 (29%) in optB88-vdW and 0.29 (25%) in RPBE. In rev-vdW-DF2, all of them were too strong. RPBE's error is mostly that of NH₃ and two alkanes, which it binds too weakly or not at all. In rev-vdW-DF2, 7 differences between them of over 0.2 eV (0.61 on average) were 25% off, and 100% had the right sign. So rev-vdW-DF2 missed our pass mark (0.2 eV and 25%, with differences under 50% off and 85% right in sign). Trends between faces are barely tested. No measured case had a halogen, a precursor or a large ligand, or was on Mo or a compound.", "In all 26 whole reactions that were checked against tabulated enthalpies (of metal halides, carbonyls and RuO₄), all four methods put the way from the gaseous precursor to the film too far uphill, by a mean 1.6 to 1.9 eV a molecule (47% to 57% of the mean size). Their spread doesn't show this error, and how it's shared among the steps is unknown.", "That check is of clean faces. Among spectators only two values were checked, water's binding among O on Ru and CO's barrier to burning among O on Rh (with 0.44 of a layer, against the measured 0.5), and the mean absolute error was 0.18 eV (20% of the mean size) in rev-vdW-DF2, 0.33 (37%) in r²SCAN+rVV10, 0.18 (21%) in optB88-vdW and 0.27 (30%) in RPBE. These are too few for a pass.", "A lower arrangement may exist. A fragment that is no step's reactant has seldom had such a start.", "Of 161 random states and tops on covered faces, a search twice as long from another seed found one lower by over 0.1 eV for 29 (18%), by 1.12 eV at most, and only a higher one for 25. It found one for 1 of the 2 that had none.", "In 14 random cases with no spin in the narrower cells, VASP's r²SCAN+rVV10 gave the saddles' heights over their two ends within 0.008 eV of this program's on average (1.0% of their mean size), and 0.04 eV at worst."], "search": "The learned potential PET-MAD relaxed 56 starts, and then 32 changes to the lowest. The starts brought the free molecule down onto the layer or into a hole in it, or took its poses from the clean face, so a lower form may lie behind a barrier. Some were set aside, as it broke up (6 starts); a spectator broke up (1 start). Another learned potential relaxed the lowest again. DFT relaxed 3 of the proposed structures.", "reaction": "Cu(hfac)2(g) → Cu(hfac)2*", "its_energy_eV": {"covered": {"rev-vdW-DF2": -5.82, "r²SCAN+rVV10": -6.39, "optB88-vdW": -6.28, "RPBE": -2.6, "range": "3.79 eV, 72% of their mean size (0.57 eV without RPBE)", "signs": "agree"}, "clean": {"rev-vdW-DF2": -6.16, "r²SCAN+rVV10": -6.5, "optB88-vdW": -6.59, "RPBE": -3.28}}, "rise_from_the_clean_face_eV": {"rev-vdW-DF2": 0.34, "r²SCAN+rVV10": 0.11, "optB88-vdW": 0.31, "RPBE": 0.68, "range": "0.57 eV, 158% of their mean size (0.23 eV without RPBE)", "signs": "agree"}, "entrance": "PET-MAD pressed the molecule through the layer onto the slab and lifted it off in several ways, and DFT relaxed only the highest point of the lowest one or two, with the height of its centre held and springs that keep its bonds from stretching far, which can raise it. A point whose layer then moved by over 0.8 Å is passed over, so the easiest way in may be lower. It lay 4.1 Å from the slab, and at -0.28 eV against the free molecule in rev-vdW-DF2. So no clear barrier over the gas was seen, but the potential may hide one further in.", "in_rev-vdW-DF2": {"bonded": "Cu to 4 Al and 1 Cu; O to 1 Al (×3); C to 1 Al (×2); F to 1 Al; O to 2 Al", "bonded_on_the_clean_face": "Cu to 4 Al and 1 Cu; O to 1 Al (×3); C to 1 Al (×2); F to 1 Al; O to 2 Al", "bonds_to_the_slab_Å": {"Cu1–Cu(s)": [2.41], "Cu1–Al(s)": [2.53, 2.6, 2.64, 2.86], "O2–Al(s)": [1.86], "C6–Al(s)": [2.1], "O7–Al(s)": [1.77], "F10–Al(s)": [2.22], "O16–Al(s)": [1.84], "C20–Al(s)": [2.12], "O21–Al(s)": [1.86, 1.92]}, "own_bonds_Å": {"Cu1–O2": 2.1, "O2–C3": 1.36, "C3–C4": 1.34, "C4–C6": 1.48, "C6–O7": 1.43, "C6–C8": 1.52, "C8–F9": 1.35, "C8–F10": 1.41, "C8–F11": 1.34, "C3–C12": 1.5, "C12–F13": 1.35, "C12–F14": 1.38, "C12–F15": 1.36, "Cu1–O16": 2.22, "O16–C17": 1.36, "C17–C18": 1.34, "C18–C20": 1.49, "C20–O21": 1.49, "C20–C22": 1.53, "C22–F23": 1.36, "C22–F24": 1.36, "C22–F25": 1.36, "C17–C26": 1.51, "C26–F27": 1.38, "C26–F28": 1.35, "C26–F29": 1.35}, "bader_charge_e": -4.97, "bader_charges_e": {"Cu1": 0.1, "O2": -1.32, "C3": 0.56, "C4": -0.03, "C6": 0.01, "O7": -1.31, "C8": 1.65, "F9": -0.64, "F10": -0.69, "F11": -0.61, "C12": 1.71, "F13": -0.63, "F14": -0.64, "F15": -0.62, "O16": -1.33, "C17": 0.56, "C18": -0.03, "C20": -0.09, "O21": -1.41, "C22": 1.71, "F23": -0.66, "F24": -0.62, "F25": -0.63, "C26": 1.72, "F27": -0.64, "F28": -0.62, "F29": -0.63}, "work_function_eV": {"the_layer_alone": 4.75, "with_it": 4.87}, "to_the_nearest_spectators_Å": ["F23–O(l) 2.66"], "structure_Å": "Cu1 0.00 0.00 0.68; O2 1.67 -1.11 1.32; C3 2.68 -0.78 2.16; C4 3.41 0.35 2.17; H5 4.23 0.41 2.89; C6 3.23 1.51 1.27; O7 1.88 1.71 0.83; C8 3.65 2.74 2.05; F9 4.97 2.74 2.36; F10 3.43 3.92 1.31; F11 2.96 2.94 3.19; C12 3.04 -1.91 3.09; F13 3.94 -1.58 4.03; F14 3.58 -2.96 2.38; F15 1.94 -2.41 3.73; O16 -2.07 0.59 1.26; C17 -2.96 1.10 2.13; C18 -3.43 2.36 2.10; H19 -4.20 2.65 2.81; C20 -2.93 3.46 1.23; O21 -1.69 3.08 0.49; C22 -2.57 4.61 2.16; F23 -1.82 5.56 1.54; F24 -1.86 4.23 3.25; F25 -3.70 5.22 2.61; C26 -3.51 0.06 3.07; F27 -4.22 -0.90 2.38; F28 -2.52 -0.60 3.72; F29 -4.35 0.57 4.00; Cu(s) -0.15 0.27 -1.71; Al(s) -1.96 1.39 -0.39; Al(s) 1.32 2.05 -0.81; Al(s) -1.46 -1.69 -0.66; Al(s) 1.72 -1.42 -0.51; Al(s) 4.37 1.08 -0.44; Al(s) 3.60 4.39 -0.86; Al(s) -4.22 3.86 -0.40; Al(s) -1.08 4.23 -0.86; O(l) 0.02 7.14 0.45"}, "doubts": ["Some of these results are doubtful; see the notes after them."], "notes_on_the_results": {"doubts": ["In rev-vdW-DF2 1 of 3 starts of Cu(hfac)2* didn't stay as they were. The lowest of those became Cu(hfac)* + hfac*, 0.17 eV below the given state, which may be short-lived.", "On PET-MAD 6 of 56 starts of Cu(hfac)2* broke up, so it may split where it reaches the slab, as most of those starts put it in a ready hole in the layer. Its state is only the lowest that stayed whole.", "On PET-MAD 41 of 112 starts of Cu(hfac)2* on the clean face broke up, so it may split as it lands. Its state is only the lowest that stayed whole."]}, "run_times": ["a search for a fragment's layers with the learned potential PET-MAD (208 atoms): 3,384 s on 16 vCPUs (AMD EPYC).", "anneals by molecular dynamics, and relaxations with a learned potential, and not DFT (124 atoms): 115 s on one shared H100.", "relaxations with a learned potential, and not DFT, 2 runs (124 to 153 atoms): 2 to 4 s each on one shared H100.", "rev-vdW-DF2 relaxation of a slab in our DFT code, 9 runs (124 to 153 atoms): 110 to 888 s each on 16 vCPUs (AMD EPYC, Intel Xeon).", "rev-vdW-DF2 single point on a slab in our DFT code, with a search for lower electronic states, 4 runs (124 to 153 atoms): 48 to 339 s each on 16 vCPUs (AMD EPYC, Intel Xeon).", "a search for a fragment's poses with the learned potential PET-MAD (139 atoms): 3,090 s on 16 vCPUs (AMD EPYC).", "a search for a fragment's poses among spectators with the learned potential PET-MAD (153 atoms): 1,501 s on 16 vCPUs (AMD EPYC).", "r²SCAN+rVV10 single point on a slab in our DFT code, with a search for lower electronic states, 3 runs (124 to 153 atoms): 200 to 954 s each on 16 vCPUs (AMD EPYC, Intel Xeon).", "optB88-vdW single point on a slab in our DFT code, with a search for lower electronic states, 3 runs (124 to 153 atoms): 74 to 318 s each on 16 vCPUs (AMD EPYC, Intel Xeon).", "RPBE single point on a slab in our DFT code, with a search for lower electronic states, 3 runs (124 to 153 atoms): 61 to 255 s each on 16 vCPUs (AMD EPYC, Intel Xeon).", "rev-vdW-DF2 force constants of an adsorbate by finite differences in our DFT code, 5 runs (153 atoms): 770 to 3,087 s each on 16 vCPUs (AMD EPYC, Intel Xeon).", "rev-vdW-DF2 relaxation with a molecule's height held in our DFT code, with the learned potential PET-MAD choosing the steps, 2 runs (153 atoms): 615 to 1,377 s each on 16 vCPUs (AMD EPYC).", "rev-vdW-DF2 single point on a slab in our DFT code, with a search for lower electronic states, 2 runs (124 to 153 atoms): 267 to 739 s each on 32 vCPUs (AMD EPYC, Intel Xeon).", "r²SCAN+rVV10 single point on a slab in our DFT code, with a search for lower electronic states (153 atoms): 1,207 s on 32 vCPUs (Intel Xeon).", "optB88-vdW single point on a slab in our DFT code, with a search for lower electronic states (153 atoms): 289 s on 32 vCPUs (AMD EPYC).", "RPBE single point on a slab in our DFT code, with a search for lower electronic states (153 atoms): 437 s on 32 vCPUs (Intel Xeon).", "a run of our DFT code that needed more memory (124 atoms): 507 s on 16 vCPUs (Intel Xeon)."]}